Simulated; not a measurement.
{"formula": "Lu2WO6", "space_group": "P2_12_12_1", "property": "refractive index and optical absorption", "method": {"name": "r²SCAN by independent particles, moved to HSE06's gap, without excitons, local fields, phonons or spin–orbit coupling", "program": "dft", "known_error": "In our tests on 54 crystals with direct gaps over 1.2 eV, it missed the refractive index measured below the gap by 3% on average, while Abbe numbers were about a quarter too high, and absorption near the edge was often only half the measured."}, "notes": ["If p, d or f levels of W form a band edge, spin–orbit coupling mixes them, which can brighten a weak or forbidden transition, though not one that parity forbids.", "r²SCAN puts lutetium's filled 4f level too high, so it may form the valence top here or mix into it, where a real crystal's doesn't.", "The onsets share the error of HSE06's gap. In our tests on 35 oxides of early transition metals to which it gave over 4 eV, HSE06's gap was always wider than the measured one, mostly an edge of absorption, by 1.0 eV on average.", "Coordinates of k are in the reciprocal axes of the conventional cell.", "The remaining notes are on the crystal's structure and ground state.", "In a wide-gap oxide of Ti, V, Nb, Ta, Mo or W, the gap in r²SCAN is typically 0 to 15% below the measured edge of absorption, by our tests.", "With spin–orbit coupling a gap in r²SCAN is usually too narrow, so it needn't be nearer the real one than the gap without."], "caution": "Some of these results are doubtful; see the notes after them.", "values": {"refractive_index_at_long_wavelengths": 2.11, "electronic_permittivity": 4.46, "refractive_index_at_589_nm": 2.16, "refractive_index_at_589_nm_by_polarisation": {"along a": 2.19, "along b": 2.15, "along c": 2.15}, "birefringence_at_long_wavelengths": 0.035, "birefringence_at_589_nm": 0.039, "abbe_number": 31, "onset_of_direct_absorption_at_1_per_μm_eV": 5.01, "onset_above_band_gap_eV": 0.02, "onset_of_direct_absorption_at_10_per_μm_eV": 5.15, "direct_absorption_at_589_nm_per_μm": 0, "efficiency_of_an_ideal_solar_cell_0.5_μm_thick_by_direct_absorption_percent": 0.0}, "structure": {"cell": {"a": 5.135, "b": 8.94, "c": 9.753}, "sites": [["Lu", "4a", 0.0147, 0.1038, 0.4674], ["Lu", "4a", 0.04, 0.2194, 0.8736], ["W", "4a", 0.0376, 0.4948, 0.3448], ["O", "4a", 0.09, 0.8421, 0.032], ["O", "4a", 0.1778, 0.6381, 0.8182], ["O", "4a", 0.1776, 0.9543, 0.302], ["O", "4a", 0.1975, 0.6412, 0.2345], ["O", "4a", 0.2345, 0.1155, 0.0699], ["O", "4a", 0.2468, 0.5896, 0.4955]], "relaxed_in": "r²SCAN", "starting_structure": "a calculated one from the Alexandria database"}, "ground_state": {"method": "r²SCAN", "program": "dft", "energy_above_hull_meV_per_atom": 25, "magnetic_order": "none"}, "notes_on_the_results": {"notes": ["Every transition is moved up by 1.16 eV, which makes the least direct gap 5.01 eV, as in HSE06. That is also its band gap, to within 0.02 eV.", "The transition across r²SCAN's least direct gap, at a point near k = (0, 0.42, 0.21), is weak: its Kane energy 2|p|²/m is 0.10 eV, as a mean over polarisations (0.20 along a, 0.04 along b and 0.05 along c). Several states lie at each end, and the Kane energy is summed over those at one end. The first transition at that point whose mean Kane energy is 1 eV or more lies 0.71 eV higher.", "The polarisations' onsets lie close together: their spread, from where one reaches 1 per μm to where all do, is 0.03 eV.", "Up to 12 eV, the mean ε₂, smoothed by 0.1 eV, has peaks of 6.9 at 6.0 eV and 5.4 at 9.7 eV.", "Spin–orbit coupling, which is left out, narrows the least direct gap by 0.12 eV, and may move the onsets by as much.", "The remaining notes are on the crystal's structure and ground state.", "The crystal lies 25 meV per atom above another structure of this formula, a measured one (COD 7712111) in space group P2/c.", "The ground state's band edges weren't searched for again with spin–orbit coupling, so its gap with that may be too wide."]}, "run_times": {"this_property": ["HSE06 single point with band energies (36 atoms, 18 k-points, bands at 7 k-points): 89 s on 16 vCPUs (AMD EPYC).", "r²SCAN single point with independent-particle optics (36 atoms, 54 k-points, 360 bands, k·p interpolation between the k-points): 97 s on 16 vCPUs (AMD EPYC).", "r²SCAN single point with independent-particle optics (36 atoms, 54 k-points, 1 k-point for the optics, 119 empty bands): 58 s on 16 vCPUs (AMD EPYC).", "Together these used 65 vCPU-minutes."]}}